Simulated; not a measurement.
{"formula": "C12H14N2O2", "space_group": "P-1", "property": "spin–orbit splittings at the band edges", "method": {"name": "r²SCAN with spin–orbit coupling", "program": "dft", "known_error": "In our tests on 11 semiconductors with no atom heavier than tellurium, r²SCAN's split-off energies were typically 5% under the measured ones (in Carrier and Wei, arXiv:cond-mat/0403409), while its gaps are usually too narrow, and its spin splittings have had only one test against measurement (Sakano et al., arXiv:1205.3005)."}, "notes": ["The bands, and so the gap, were made self-consistent with spin–orbit coupling, with no atom moved.", "The crystal has an inversion, which with time reversal keeps every level twofold, so no band's spins are split.", "Coordinates of k are in the reciprocal axes of the conventional cell.", "The remaining notes are on the crystal's structure and ground state.", "In a crystal of molecules, the gap in r²SCAN+rVV10 was typically 35 to 45% narrower than by G₀W₀ in our tests."], "values": {"r²SCAN_gap_without_the_coupling_eV": 2.22, "r²SCAN_gap_with_the_coupling_eV": 2.22, "valence_top_at": "Γ", "conduction_bottom_at": "zone-boundary point k = (0, 0, 0.5)", "valence_spin_splitting_meV": 0, "valence_spin_splitting_coefficient_α_eV_Å": 0, "conduction_spin_splitting_meV": 0, "conduction_spin_splitting_coefficient_α_eV_Å": 0}, "structure": {"cell": {"a": 7.186, "b": 9.031, "c": 8.921, "alpha": 66.94, "beta": 86.08, "gamma": 72.1}, "sites": [["C", "2i", 0.0733, 0.2761, 0.1749], ["C", "2i", 0.1932, 0.7394, 0.3023], ["C", "2i", 0.1965, 0.5746, 0.3338], ["C", "2i", 0.2401, 0.7782, 0.4328], ["C", "2i", 0.2453, 0.451, 0.4911], ["C", "2i", 0.2869, 0.6564, 0.5867], ["C", "2i", 0.2902, 0.1649, 0.6708], ["C", "2i", 0.291, 0.488, 0.6229], ["C", "2i", 0.2912, -0.0054, 0.6868], ["C", "2i", 0.3325, 0.1983, 0.8018], ["C", "2i", 0.3378, 0.3578, 0.78], ["C", "2i", 0.3973, 0.3879, 0.92], ["H", "2i", 0.0139, 0.4124, 0.1536], ["H", "2i", 0.0966, 0.8369, 0.0645], ["H", "2i", 0.1198, 0.9852, 0.1367], ["H", "2i", 0.1591, 0.5439, 0.2361], ["H", "2i", 0.2242, 0.2587, 0.4234], ["H", "2i", 0.1724, 0.0038, 0.6105], ["H", "2i", 0.2381, 0.9071, 0.4047], ["H", "2i", 0.2757, 0.9171, 0.8131], ["H", "2i", 0.2915, 0.4967, 0.9355], ["H", "2i", 0.3219, 0.6881, 0.6844], ["H", "2i", 0.3611, 0.0973, 0.9219], ["H", "2i", 0.4142, 0.2774, 1.0333], ["H", "2i", 0.4306, 0.9314, 0.6484], ["H", "2i", 0.4627, 0.5851, 0.1022], ["O", "2i", 0.0051, 0.2289, 0.0825], ["O", "2i", 0.2037, 0.1857, 0.2887], ["N", "2i", 0.1502, 0.8623, 0.1508], ["N", "2i", 0.2504, 0.2889, 0.522]], "relaxed_in": "r²SCAN+rVV10", "starting_structure": "a measured one from the Crystallography Open Database"}, "ground_state": {"method": "r²SCAN+rVV10", "program": "dft", "energy_above_hull_meV_per_atom": 121, "magnetic_order": "none"}, "notes_on_the_results": {"notes": ["Without the coupling, neither edge is a threefold level that lies clear of the other bands, so no split-off energy is given.", "The remaining notes are on the crystal's structure and ground state.", "Its volume ends 8% smaller than in the measured structure from which it began. The calculation leaves out thermal and zero-point expansion."]}, "run_times": {"this_property": ["r²SCAN single point, 2 runs (60 atoms): 8 s (24 k-points) and 20 s (80 k-points) on 16 vCPUs.", "r²SCAN single point with band energies, 2 runs (60 atoms, 24 k-points): 12 s (bands at 14 k-points) and 26 s (bands at 84 k-points) on 16 vCPUs (Intel Xeon).", "r²SCAN+SOC single point with band energies (60 atoms, 24 k-points, with a search for the band edges over many further k-points): 16 s on 16 vCPUs (Intel Xeon).", "Together these used 22 vCPU-minutes."]}}